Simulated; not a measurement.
{"material": "I4₁/amd YSi₂(001) on Pm-3m MgPd(100)", "family": "joints between two conductors", "design": {"substrate": "MgPd", "film": "YSi2", "fit": 1}, "method": "One abrupt interface between two stoichiometric slabs in vacuum, at 0 K, with the film strained to the substrate. Indices are on the axes of each space group's standard setting. Each crystal was relaxed beforehand in r²SCAN+rVV10 in VASP. The learned potential PET-MAD ranked its faces and endings, and with D3 chose the arrangement, and but for magnetic metals and some other magnets set the film's thinning and inner displacements and each slab's far face, which DFT holds as they are. r²SCAN+rVV10 in our DFT code (PAW, 480 eV, dipole correction) relaxed up to 6 Å on each side of the interface, and the same atoms of each slab alone, for up to three pairs of endings. The values are those of the pair with the highest work of separation less the cost of its two cuts, which is the potential's less what the bare slabs gain in DFT.", "check_against_measurements": {"summary": "The works were compared with published values for 30 pairs. The 6 pairs of solid elements, whose values rest on estimated surface energies, were 0.27 J/m² off (root mean square), but the 24 of a metal on a carbide, nitride or boride, mostly measured as liquid drops and then raised by 28% (the median by which the solid metals' calculated surface energies exceed their liquids' measured surface tensions), were 1.3 J/m² too high on average, and their differences hardly beat predicting none (1.15 against 1.26 J/m²). The work functions of 41 faces, nearly all of elements, were 0.31 eV off, and 0.11 eV too low on average. Works between other compounds, and the distance, are unchecked. About a fifth of the library was added after this comparison: most of its magnets, ordered alloys and semimetals, every crystal of over 24 atoms, and those with Pr, Nd or a noble gas.", "properties": {"work of separation": {"bar": "missed, with an error in a change of 1.18 J/m², against a bar of 0.45 and 1.44 for predicting no change", "least_change_taken_as_resolved": "1.45 J/m²"}, "contact potential": {"bar": "missed, with an error in a change of 0.41 eV, against a bar of 0.30 and 0.82 for predicting no change", "least_change_taken_as_resolved": "0.45 eV"}}}, "warnings": ["Nothing tests whether the two crystals would react, or whether this interface could be grown. Other faces, endings or oxygen contents can give very different values."], "substrate": {"formula": "MgPd", "space_group": "Pm-3m", "lattice_lengths_A": [3.142, 3.142, 3.142], "face": "(100)", "cells_in_the_ending": 1, "outer_planes_before_relaxing": "Pd, Mg at 1.6 Å", "bare_work_function_eV": 4.55}, "film": {"formula": "YSi2", "space_group": "I4_1/amd", "lattice_lengths_A": [3.953, 3.953, 14.593], "face": "(001)", "cells_in_the_ending": 1, "outer_planes_before_relaxing": "Si, Y at 1.2 Å, Si at 2.4 Å", "note": "The lattice lengths are the unstrained crystal's, and the bare levels the strained film's.", "bare_work_function_eV": 4.54}, "fit": "5 cells of YSi₂(001) on 8 of MgPd(100), with [120] along [011], in 79.0 Å² and 124 atoms; the film is strained by +0.5% and +0.5% in the plane and −0.7% along its normal", "values": {"work_of_separation_J_per_m2": 3.5, "shortest_distance_across_A": 2.32, "contact_potential_eV": -0.01}, "standard_errors": {}, "definitions": {"work_of_separation_J_per_m2": "The energy to part the interface into two relaxed slabs, with the film still strained.", "shortest_distance_across_A": "The shortest distance between an atom of the substrate and one of the film.", "contact_potential_eV": "The film's work function less the substrate's, on the bare faces that join."}, "search": ["the learned potential PET-MAD, with D3's dispersion, relaxed 32 placings of 2 pairs of endings, and has a work of separation of 3.52 J/m² for this one", "MgPd ends, before relaxing and in one cell of its face, in Pd, Mg at 1.6 Å", "YSi₂ ends, before relaxing and in one cell of its face, in Si, Y at 1.2 Å, Si at 2.4 Å"], "other_endings": [], "bonding": "shortest distance across 2.32 Å (Si–Pd, the film's atom first); contacts within 1.17 times their covalent radii and 0.7 Å of both atoms' shortest: Si–Pd 20.3 per nm² at 2.32–2.43 Å, Y–Pd 5.1 per nm² at 2.94–2.95 Å", "structure": {"cell_A": [[6.284, 6.284, 0.0], [-6.284, 6.284, 0.0], [0.0, 0.0, 38.4]], "symbols": "Mg Pd Mg Pd Mg Pd Mg Pd Mg Pd Mg Pd Mg Pd Mg Pd Mg Pd Mg Pd Mg Pd Mg Pd Mg Pd Mg Pd Mg Pd Mg Pd Mg Pd Mg Pd Mg Pd Mg Pd Mg Pd Mg Pd Mg Pd Mg Pd Mg Pd Mg Pd Mg Pd Mg Pd Mg Pd Mg Pd Mg Pd Mg Pd Si Y Si Si Y Si Si Y Si Si Y Si Si Y Si Si Y Si Si Y Si Si Y Si Si Y Si Si Y Si Si Y Si Si Y Si Si Y Si Si Y Si Si Y Si Si Y Si Si Y Si Si Y Si Si Y Si Si Y Si", "substrate_atoms": 64, "positions_from_the_learned_potential_A": [[-3.14, 3.14, 6.63], [-1.57, 4.71, 8.1], [-3.14, 3.14, 9.71], [-1.57, 4.71, 11.27], [3.14, 9.43, 12.86], [-1.6, 4.77, 14.38], [-3.14, 3.14, 15.96], [-2.32, 5.01, 17.83], [-3.14, 6.29, 6.63], [-1.57, 7.86, 8.1], [-3.14, 6.29, 9.71], [-1.57, 7.86, 11.27], [-3.18, 6.28, 12.81], [-1.57, 7.75, 14.38], [-3.29, 6.3, 15.87], [-1.84, 7.88, 17.49], [-0.0, 0.0, 6.63], [1.57, 1.57, 8.1], [-6.28, 6.29, 9.71], [-4.71, 7.86, 11.27], [0.0, 12.57, 12.82], [1.48, 1.56, 14.38], [6.28, 6.28, 16.24], [1.59, 1.83, 17.49], [-0.0, 3.14, 6.63], [1.57, 4.71, 8.1], [0.0, 3.14, 9.71], [1.57, 4.71, 11.27], [0.0, 3.18, 12.81], [1.56, 4.81, 14.38], [0.04, 3.29, 15.85], [1.83, 4.69, 17.49], [-0.0, 6.29, 6.63], [1.57, 7.86, 8.1], [0.0, 6.29, 9.71], [1.57, 7.86, 11.27], [0.0, 6.29, 12.82], [1.6, 7.8, 14.38], [0.0, 6.29, 16.26], [2.33, 7.56, 17.83], [-0.0, 9.43, 6.63], [-4.71, 4.71, 8.1], [0.0, 9.43, 9.71], [-4.71, 4.71, 11.27], [-0.0, 9.39, 12.81], [1.51, 10.96, 14.39], [-0.04, 9.28, 15.84], [1.28, 10.27, 17.77], [3.14, 3.14, 6.63], [4.71, 4.71, 8.1], [-3.14, 9.43, 9.71], [-1.57, 11.0, 11.27], [-3.14, 9.43, 12.82], [-1.48, 11.01, 14.38], [3.14, 3.14, 15.73], [-1.6, 10.74, 17.5], [3.14, 6.29, 6.63], [-1.57, 1.57, 8.1], [3.14, 6.29, 9.71], [-1.57, 1.57, 11.27], [3.18, 6.29, 12.81], [-1.51, 1.6, 14.38], [3.29, 6.27, 15.87], [-1.28, 2.31, 17.79], [3.78, 5.03, 31.77], [-6.27, 6.29, 30.68], [3.79, 5.03, 29.48], [-0.61, 10.68, 28.25], [4.42, 6.91, 27.06], [-0.61, 10.68, 25.94], [-6.27, 6.28, 24.71], [3.78, 5.04, 23.56], [-6.28, 6.28, 22.39], [4.4, 6.91, 21.08], [-0.57, 10.69, 20.23], [0.25, 8.25, 18.63], [1.26, 10.06, 31.77], [-2.5, 5.03, 30.68], [1.27, 10.06, 29.48], [-3.13, 3.14, 28.25], [-4.38, 5.66, 27.06], [-3.12, 3.14, 25.94], [-2.5, 5.03, 24.71], [1.28, 10.05, 23.57], [-2.51, 5.0, 22.37], [-4.39, 5.66, 21.08], [3.14, 9.42, 20.04], [4.37, 6.54, 18.67], [-3.76, 7.54, 31.77], [-1.25, 8.8, 30.68], [-3.76, 7.55, 29.48], [-1.87, 6.91, 28.25], [-3.13, 9.43, 27.06], [-1.87, 6.91, 25.94], [-1.24, 8.8, 24.71], [-3.76, 7.52, 23.56], [-1.22, 8.78, 22.39], [-3.13, 9.43, 21.18], [-1.86, 6.88, 20.22], [-0.25, 4.33, 18.64], [0.01, 6.29, 31.77], [2.52, 7.54, 30.68], [0.02, 6.29, 29.48], [1.9, 5.66, 28.25], [0.65, 8.17, 27.06], [1.9, 5.66, 25.94], [2.53, 7.54, 24.71], [0.01, 6.28, 23.56], [2.52, 7.57, 22.37], [0.62, 8.18, 21.05], [1.88, 5.68, 20.23], [-3.14, 9.42, 18.85], [-1.25, 2.52, 31.77], [1.27, 3.77, 30.68], [-1.24, 2.52, 29.48], [0.64, 1.88, 28.25], [-0.61, 4.4, 27.06], [0.65, 1.89, 25.94], [1.27, 3.77, 24.71], [-1.25, 2.51, 23.56], [1.24, 3.78, 22.4], [-0.61, 4.38, 21.06], [0.59, 1.88, 20.23], [-4.37, 6.03, 18.66]], "relaxed_positions_A": [[-3.14, 3.14, 6.63], [-1.57, 4.71, 8.1], [-3.14, 3.14, 9.71], [-1.57, 4.71, 11.27], [3.14, 9.43, 12.85], [-1.58, 4.77, 14.42], [-3.14, 3.14, 15.99], [-2.34, 5.03, 17.82], [-3.14, 6.29, 6.63], [-1.57, 7.86, 8.1], [-3.14, 6.29, 9.71], [-1.57, 7.86, 11.27], [-3.18, 6.27, 12.8], [-1.56, 7.75, 14.39], [-3.28, 6.32, 15.86], [-1.81, 7.91, 17.51], [-0.0, 0.0, 6.63], [1.57, 1.57, 8.1], [-6.28, 6.29, 9.71], [-4.71, 7.86, 11.27], [0.0, 12.57, 12.79], [1.48, 1.55, 14.4], [6.29, 6.28, 16.27], [1.63, 1.79, 17.55], [-0.0, 3.14, 6.63], [1.57, 4.71, 8.1], [0.0, 3.14, 9.71], [1.57, 4.71, 11.27], [-0.0, 3.18, 12.8], [1.56, 4.82, 14.39], [0.06, 3.28, 15.84], [1.81, 4.66, 17.52], [-0.0, 6.29, 6.63], [1.57, 7.86, 8.1], [0.0, 6.29, 9.71], [1.57, 7.86, 11.27], [0.0, 6.28, 12.8], [1.59, 7.8, 14.42], [0.0, 6.28, 16.27], [2.35, 7.54, 17.83], [-0.0, 9.43, 6.63], [-4.71, 4.71, 8.1], [0.0, 9.43, 9.71], [-4.71, 4.71, 11.27], [0.0, 9.39, 12.8], [1.5, 10.98, 14.42], [-0.06, 9.29, 15.84], [1.25, 10.24, 17.79], [3.14, 3.14, 6.63], [4.71, 4.71, 8.1], [-3.14, 9.43, 9.71], [-1.57, 11.0, 11.27], [-3.14, 9.43, 12.81], [-1.47, 11.02, 14.39], [3.14, 3.14, 15.73], [-1.62, 10.78, 17.55], [3.14, 6.29, 6.63], [-1.57, 1.57, 8.1], [3.14, 6.29, 9.71], [-1.57, 1.57, 11.27], [3.18, 6.3, 12.8], [-1.5, 1.59, 14.42], [3.28, 6.25, 15.86], [-1.25, 2.33, 17.79], [3.77, 5.03, 31.79], [-6.28, 6.29, 30.7], [3.78, 5.03, 29.51], [-0.62, 10.68, 28.27], [4.41, 6.91, 27.08], [-0.62, 10.68, 25.97], [-6.28, 6.28, 24.73], [3.78, 5.04, 23.59], [-6.28, 6.28, 22.42], [4.4, 6.91, 21.14], [-0.6, 10.69, 20.3], [0.28, 8.22, 18.66], [1.26, 10.06, 31.79], [-2.51, 5.03, 30.7], [1.26, 10.06, 29.51], [-3.14, 3.14, 28.27], [-4.39, 5.65, 27.08], [-3.13, 3.14, 25.97], [-2.51, 5.03, 24.73], [1.28, 10.05, 23.58], [-2.5, 5.0, 22.4], [-4.39, 5.65, 21.14], [3.15, 9.43, 20.09], [4.39, 6.59, 18.71], [-3.77, 7.54, 31.79], [-1.25, 8.8, 30.7], [-3.76, 7.54, 29.51], [-1.88, 6.91, 28.27], [-3.13, 9.43, 27.08], [-1.88, 6.91, 25.97], [-1.25, 8.8, 24.73], [-3.77, 7.52, 23.59], [-1.21, 8.78, 22.43], [-3.14, 9.43, 21.24], [-1.87, 6.9, 20.28], [-0.28, 4.35, 18.67], [-0.0, 6.28, 31.79], [2.52, 7.54, 30.7], [0.01, 6.29, 29.51], [1.89, 5.65, 28.27], [0.64, 8.17, 27.08], [1.89, 5.66, 25.97], [2.52, 7.54, 24.73], [0.01, 6.28, 23.58], [2.51, 7.57, 22.4], [0.64, 8.17, 21.09], [1.89, 5.66, 20.29], [-3.14, 9.43, 18.88], [-1.26, 2.51, 31.79], [1.26, 3.77, 30.7], [-1.25, 2.52, 29.51], [0.63, 1.88, 28.27], [-0.62, 4.4, 27.08], [0.64, 1.88, 25.97], [1.26, 3.77, 24.73], [-1.26, 2.51, 23.58], [1.23, 3.78, 22.43], [-0.63, 4.4, 21.09], [0.61, 1.88, 20.3], [-4.39, 5.98, 18.71]], "largest_force_eV_per_A": 0.017}, "run_times": ["structure search with the learned potential PET-MAD and D3 (124 atoms): 153 s on 16 vCPUs (AMD EPYC).", "r²SCAN+rVV10 relaxation of a slab in our DFT code, 3 runs (60 to 124 atoms): 50 to 214 s each on 16 vCPUs (AMD EPYC).", "r²SCAN+rVV10 single point of a slab in our DFT code, 3 runs (60 to 124 atoms): 53 to 310 s each on 16 vCPUs (AMD EPYC, Intel Xeon)."]}